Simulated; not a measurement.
{"formula": "CaCo2Ga2", "space_group": "P4/nmm", "property": "magnetic ground state among collinear orders", "method": {"name": "r²SCAN", "program": "dft", "known_error": "On metals of V to Ni other than oxides and halides in our tests, it told rightly whether a magnet has a net moment or is an antiferromagnet in 82 of 96, made strong magnets' net moments 14% too large on average, and gave moments to 13 of 22 that have no magnetic order. Its competing phases and elements may have used any of our builds. Put on one zero, their energies agreed within 0.13 meV per atom in nine of ten, but about one magnetic run in fifty ended in another state."}, "notes": ["The moments are spins alone, and a site's is that within a sphere whose radius is about 0.4 of its atom's shortest bond.", "A label such as Co1 counts that element's sites, in the structure's order.", "r²SCAN puts the magnetic metals Cr, Fe and Co too low in energy beside many of their compounds, so one that has been made can seem unstable, most of all where that element is among its competing phases.", "Plain r²SCAN's moments in the antiferromagnetic metals that we tested were about right where the measured ones are large, but 1 to 2 μB too high where those are about 2 μB or less. Plain r²SCAN also gives moments, small or large, to many metals that have no magnetic order."], "caution": "Some of these results are doubtful; see the notes after them.", "structure": {"origin_choice": 2, "cell": {"a": 4.229, "c": 9.268}, "sites": [["Ca", "2c", 0.25, 0.25, 0.2442], ["Co", "2a", 0.75, 0.25, 0], ["Co", "2c", 0.25, 0.25, 0.621], ["Ga", "2b", 0.75, 0.25, 0.5], ["Ga", "2c", 0.25, 0.25, 0.8757]], "relaxed_in": "r²SCAN", "starting_structure": "a calculated one from the Alexandria database"}, "values": {"magnetic_order": "antiferromagnetic", "kind_of_order_is_decided_in_this_method": true, "net_moment_μB_per_formula_unit": 0.0, "site_moments_μB": {"Co1": [1.52, -1.52]}, "list_of_orders": [{"order": "the ground state's order (spins opposed in all of the Co1–Co1 pairs at 2.99 Å)", "energy_meV_per_magnetic_atom": -74}, {"order": "spins opposed in half of the Co1–Co1 pairs at 2.99 Å", "energy_meV_per_magnetic_atom": -43}, {"order": "spins opposed in half of the Co1–Co1 pairs at 2.99 Å, half of the Co2–Co2 pairs at 3.74 Å and 3/4 of the Co1–Co2 pairs at 4.10 Å (1.0 to 1.5 μB on Co)", "energy_meV_per_magnetic_atom": -29}, {"order": "parallel spins", "energy_meV_per_magnetic_atom": 0}]}, "ground_state": {"method": "r²SCAN", "program": "dft", "energy_above_hull_meV_per_atom": 215}, "notes_on_the_results": {"notes": ["By their coarse meshes of k-points, the list's energies can be several meV off.", "Spins are opposed in all of the Co1–Co1 pairs at 2.99 Å and in none at 4.23 Å.", "This is the lowest state found from 17 collinear starts. The list's distances and energies, per magnetic atom, are from rougher runs with fewer k-points, on one structure close to the final one. With the two compared states relaxed and with the full k-points, this state lies 94 meV per magnetic atom below the state without moments. The list leaves out further states, from +8.7 up. The atoms that count as magnetic here are half of the Co.", "Parallel spins lie much closer to this order in the list than the final runs imply. So the final difference may be too large for a coupling of the spins."]}}